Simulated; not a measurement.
{"formula": "Ag2HgGeTe2S2", "space_group": "C2", "property": "Pockels effect", "method": {"name": "r²SCAN perturbation theory for χ⁽²⁾, the Raman tensors and the Born charges, and r²SCAN+rVV10 finite displacements for the vibrations at Γ, in a clamped cell at 0 K and at low optical frequency", "program": "The DFT code, with our own scripts for combining those by Veithen, Gonze and Ghosez's formula", "known_error": "The error of these figures isn't known, since our tests against measurement counted no such run."}, "notes": ["The values leave out spin–orbit coupling.", "The remaining notes are on the crystal's structure and ground state.", "r²SCAN+rVV10 puts Cu's and Ag's filled d levels too high, so such a compound's gap is typically 0.6 to 1.1 eV too narrow, and can close.", "With spin–orbit coupling a gap in r²SCAN+rVV10 is usually too narrow, so it needn't be nearer the real one than the gap without."], "caution": "Some of these results are doubtful; see the notes after them.", "structure": {"cell": {"a": 13.286, "b": 5.929, "c": 5.912, "beta": 114.69}, "sites": [["Ag", "4c", 0.245, 0, 0.3191], ["Hg", "2a", 0, 0.4226, 0], ["Ge", "2b", 0, 0.9197, 0.5], ["Te", "4c", 0.139, 0.1829, 0.8427], ["S", "4c", 0.1063, 0.7268, 0.3582]], "relaxed_in": "r²SCAN+rVV10", "starting_structure": "a calculated one from the Open Quantum Materials Database"}, "values": {"largest_r_pm_per_V": null, "largest_n3r_pm_per_V": null, "largest_n3r_over_the_permittivity_along_the_field_pm_per_V": null}, "ground_state": {"method": "r²SCAN+rVV10", "program": "dft", "energy_above_hull_meV_per_atom": 47, "magnetic_order": "none"}, "notes_on_the_results": {"notes": ["This run failed a check, so its figures are only in these notes, as calculated, and aren't given as values. In r²SCAN+rVV10 the least direct gap is only 0.43 eV, under our limit of 0.7 eV, below which a response of third order depends strongly on the gap, and may not be converged.", "The electrons' response keeps r²SCAN's own gap, which is about 0.4 eV on its k-mesh, though a mesh can miss the band edges. The cell is clamped, as above its acoustic resonances, so the part that a piezoelectric strain adds is left out.", "r in pm/V, with its electrons' and its ions' parts in brackets, and x along a, y along b and z normal to both: r₄₃ = −23.3 (−13.8, −9.44), r₃₂ = −20.1 (−14.0, −6.09), r₂₂ = −11.8 (−11.2, −0.58), r₆₁ = −6.90 (−6.71, −0.19), r₄₁ = −6.66 (−3.31, −3.35), r₁₂ = −6.04 (−6.79, +0.75), and the other independent entries are smaller.", "The largest coefficient for any polarisation of the light and direction of the field is 30.3 pm/V, for light polarised at θ = 43° from z and φ = 72° from x, and a field at θ = 40° from z and φ = 65° from x. The clamped permittivity along that field is 17.1.", "Of that coefficient, taken as positive, the electrons give +19.7 pm/V and the ions +10.5. The ions' largest parts come from the vibrations at 22 cm⁻¹ (+6.26 pm/V, with its kinetic energy 49% on Hg, 30% on Ag and 18% on Te) and 40 cm⁻¹ (+1.59 pm/V, with 64% on Ag, 14% on Hg and 11% on S).", "The electrons' refractive index n at low frequency is 3.121 for light polarised at θ = 48° from z and φ = 180° from x; 3.270 along b; 3.321 at θ = 42° from z and φ = 0° from x (x lies along a, and z is normal to a and b). A field E changes the refractive index n by −n³rE/2.", "The product n³r reaches 1067 pm/V, for about the same light and field as r.", "The ratio of n³r to the clamped permittivity along the field reaches 62.6 pm/V, for about the same light and field as r."]}, "run_times": {"this_property": ["r²SCAN DFPT Raman tensors and χ⁽²⁾ with their ground state (8 atoms, 4×4×4 k-mesh, 9×9×9 k-mesh for the density and further k-points of its own for the field's response): 24 min on 16 vCPUs (AMD EPYC).", "r²SCAN+rVV10 finite-difference Γ-point phonons with their ground state (8 atoms, 200 k-points): 3.4 min on 16 vCPUs (AMD EPYC).", "r²SCAN DFPT permittivity and Born charges with their ground state (8 atoms, 200 k-points, further k-points of its own for the field's response): 2.1 min on 16 vCPUs (Intel Xeon).", "Together these used 8.0 vCPU-hours."]}}